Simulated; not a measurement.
{"formula": "SrGaAsO", "space_group": "P6_3mc", "property": "effective masses", "method": {"name": "r²SCAN without spin–orbit coupling or phonons, as the bare bands' conductivity masses, averaged over each edge's carriers at 300 K", "program": "The DFT code and BoltzTraP2 26.3.1", "known_error": "In our tests against HSE06 with spin–orbit coupling, r²SCAN's mean masses were 8% off for the electrons of 12 semiconductors and 13% off for the holes of nine, which were mostly too light."}, "notes": ["A carrier's mass is the harmonic mean over directions.", "The distance to the next band is the least at one k-point, among the states within 0.1 eV of the edge.", "The remaining notes are on the crystal's structure and ground state.", "The gap in r²SCAN is typically 20 to 30% too narrow, by our tests."], "structure": {"cell": {"a": 4.024, "c": 11.828}, "sites": [["Sr", "2b", "1/3", "2/3", 0], ["Ga", "2a", 0, 0, 0.2206], ["As", "2b", "1/3", "2/3", 0.2951], ["O", "2a", 0, 0, 0.0636]], "relaxed_in": "r²SCAN", "starting_structure": "a calculated one from the Alexandria database"}, "values": {"electron_mass_mₑ": 0.14, "electron_masses_by_direction_mₑ": {"in the ab plane": 0.095, "along c": 1.3}, "electron_density_of_states_mass_mₑ": 0.21, "effective_density_of_conduction_states_at_300_K_per_cm3": 2.5e+18, "conduction_bottom_at": "Γ", "distance_to_the_next_conduction_band_eV": 0.01, "hole_mass_mₑ": 0.55, "hole_masses_by_direction_mₑ": {"in the ab plane": 0.39, "along c": 3.3}, "hole_density_of_states_mass_mₑ": 1.2, "effective_density_of_valence_states_at_300_K_per_cm3": 3.3e+19, "valence_top_at": "Γ", "distance_to_the_next_valence_band_eV": 0.0}, "ground_state": {"method": "r²SCAN", "program": "dft", "energy_above_hull_meV_per_atom": 0, "magnetic_order": "none"}, "notes_on_the_results": {"notes": ["Two bands meet at the valence top."]}, "run_times": {"this_property": ["r²SCAN single point with band energies, 4 runs (8 atoms, 72 k-points): from 15 s (bands at 42 k-points) to 21 s (bands at 95 k-points) on 4 vCPUs (AMD EPYC), summing to 75 s.", "r²SCAN single point with band energies, 2 runs (8 atoms, 72 k-points, bands at 320 k-points): 11 to 13 s each on 16 vCPUs (AMD EPYC).", "BoltzTraP2, band interpolation and Boltzmann transport (8 atoms, 6 bands, 266 irreducible k-points): 29 s on 4 vCPUs (AMD EPYC).", "Together these used 13 vCPU-minutes."]}}